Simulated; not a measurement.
{"step": "Al(CH3CH(CH2)CH3)(dmap)* → Al(CH3CH(CH2)CH3)* + dmap*", "abbreviations": {"CH3CH(CH2)CH3": "isobutyl, C4H9", "dmap": "1-dimethylamino-2-propoxide, C5H12NO"}, "face": "θ-CuAl₂(001)", "about": "Part of a network of reactions for the thermal atomic layer deposition of CuAl2 on itself. The slab was cut from the crystal at rev-vdW-DF2's lattice (a = 6.044, c = 4.870 Å), and is 7.1 Å thick, with its lowest 55% of atoms held and Al outermost. In rev-vdW-DF2 it had the lowest surface energy of 29 endings of 9 low-index faces that aren't polar, each in its smallest cell, at chemical potentials midway between those of the film's equilibria with its two neighbouring solids. In rev-vdW-DF2's tests of this slab with Cl, CO and an adatom, a finer k-mesh than the energies' moved an energy of adsorption by up to 0.07 eV (5.8%), a wider cell (where the site was the same) by 0.02 eV (1.8%), and more held layers by 0.10 eV (8.0%), where the percentages are of those energies' mean size. The film is taken to be this form of the crystal, though it may grow in another, or be amorphous.", "method": "Plane-wave PAW DFT in our DFT code. rev-vdW-DF2 made the structures and vibrations, from starts that learned potentials proposed, and r²SCAN+rVV10, optB88-vdW and RPBE are single points on those structures. optB88-vdW is close kin to rev-vdW-DF2, so their agreement shows little, and RPBE has no dispersion, so it binds large fragments too weakly. A star marks what is adsorbed. Each fragment is alone in its cell on a clean face, where a film that grows is crowded and rough. Energies are electronic, with no zero-point energy unless they say so. The slab is Al80Cu30, with its lowest 60 atoms held, in a cell of 1.83 nm² by 27.5 Å, with a dipole correction. Its k-mesh is 2×2 shifted for structures and 3×3 for energies, which are extrapolated from a Gaussian smearing of 0.2 eV. Each energy had a search for lower electronic states. rev-vdW-DF2's also tested for a magnet, and the other methods have spin only where it found one. Wavenumbers are with the slab held still, so by the reduced mass the stretch of a bond to one of its atoms is too low, by up to about half where that atom is much the lighter. Reactants and products are each at their lowest found, and apart, from runs that aren't among those timed here. Atoms count as bonded within 1.22 times the sum of their covalent radii plus 0.1 Å, and hollows of different stacking aren't told apart.", "search": "The learned potential PET-MAD began 32 scans, and refined the lowest, which it also tried at 24 other places. Another learned potential climbed from 32 copies of the lowest tops. DFT tried 2 of the lowest paths, and a lower one may exist. Moves between sites and conformers are taken to be faster than the step. One calculator jumped between all these structures, which is the likely cause of any warning on its trajectory's energy.", "known_errors": ["Against 15 barriers of small molecules on Ru, Rh, Ir and NiAl, derived from measurements (three are those of functionals that match molecular beams, one of them RPBE), the mean absolute error was 0.41 eV (46% of the mean size) in rev-vdW-DF2, 0.50 (55%) in r²SCAN+rVV10, 0.35 (39%) in optB88-vdW and 0.16 (18%) in RPBE. On average rev-vdW-DF2 put the 7 from the gas 0.56 eV (77%) too low, the 5 splittings on the surface 0.29 eV (31%) too low and the 3 recombinations 0.28 eV (22%) too high. In rev-vdW-DF2, 29 differences between them of over 0.2 eV (0.87 on average) were 58% off, and 86% had the right sign. So rev-vdW-DF2 missed our pass mark (0.2 eV and 25%, with differences under 50% off and 85% right in sign). RPBE met it. Trends between faces are barely tested. No measured case had a halogen, a precursor or a large ligand, or was on Mo or a silicide.", "In all 26 whole reactions that were checked against tabulated enthalpies (of metal halides, carbonyls and RuO₄), all four methods put the way from the gaseous precursor to the film too far uphill, by a mean 1.6 to 1.9 eV a molecule (47% to 57% of the mean size). Their spread doesn't show this error, and how it's shared among the steps is unknown.", "A random 162 steps were searched again on PET-MAD alone, about three times as hard and from another seed. In rev-vdW-DF2 its top was over 0.1 eV lower (about 14% of a typical barrier) in 24, and that much higher in 11. Only 10 of the lower ones were converged saddles that lead to the products, and those were at most 0.5 eV lower.", "As a test of the program alone, VASP made r²SCAN+rVV10 single points on the same structures for 1099 steps of smaller fragments without spin. Its barriers differed from our DFT code's by a mean 0.004 eV (0.6% of their mean size), and by at most 0.03."], "outcome": "The top is a saddle that was converged on DFT's forces, with a negative curvature along its mode. DFT relaxations from its two sides gave the structures before and after it. Those could stop at 0.05 eV/Å, so either may be a shelf and no true minimum. It's the highest point of a path of several stages, not all of which DFT followed.", "top_above_the_reactants_eV": {"rev-vdW-DF2": 1.01, "r²SCAN+rVV10": 1.21, "optB88-vdW": 1.03, "RPBE": 0.91, "range": "0.30 eV, 29% of their mean size (0.20 eV without RPBE)"}, "reaction_energy_eV": {"rev-vdW-DF2": 0.27, "r²SCAN+rVV10": 0.03, "optB88-vdW": 0.38, "RPBE": 0.22, "range": "0.35 eV, 156% of their mean size (0.35 eV without RPBE)", "signs": "too near zero to tell"}, "rates": {"about": "By transition-state theory, at kT/h over the highest in free energy of the top and the two sides, with no tunnelling, diffusion or count of equivalent paths. Where two fragments meet, a constant is per site, and is to be multiplied by both coverages. The adsorbate's atoms vibrate harmonically on a rigid slab, with imaginary modes and those under 50 cm⁻¹ raised to that, which understates the entropy of what is loosely bound.", "°C": [200, 300, 400], "forward": {"rev-vdW-DF2_zero_point_change_to_the_top_eV": -0.03, "rev-vdW-DF2_prefactor_over_the_top_at_300_°C_per_s": "7.1e+12", "log10_rate_constant_per_s": {"rev-vdW-DF2": [2.4, 4.2, 5.5], "r²SCAN+rVV10": [0.2, 2.5, 4.1], "optB88-vdW": [2.2, 4.1, 5.4], "RPBE": [3.4, 5.1, 6.3], "range": [3.2, 2.6, 2.2], "range_without_RPBE": [2.2, 1.7, 1.4]}}, "backward": {"rev-vdW-DF2_zero_point_change_to_the_top_eV": -0.01, "rev-vdW-DF2_prefactor_over_the_top_at_300_°C_per_s": "1.9e+12", "log10_rate_constant_per_s": {"rev-vdW-DF2": [4.5, 5.9, 6.8], "r²SCAN+rVV10": [-0.1, 2.0, 3.6], "optB88-vdW": [5.5, 6.7, 7.5], "RPBE": [5.0, 6.3, 7.2], "range": [5.6, 4.7, 3.9], "range_without_RPBE": [5.6, 4.7, 3.9]}}}, "in_rev-vdW-DF2": {"apart": {"Al(CH3CH(CH2)CH3)(dmap)*": "Al to 3 Al; O to 1 Al", "Al(CH3CH(CH2)CH3)*": "Al to 4 Al and 1 Cu", "dmap*": "O to 2 Al; N to 1 Al"}, "along_the_path": {"before": {"eV_against_the_top_on_the_structures_mesh": -0.3, "parting_Al1–O21_Å": 1.92, "bonded": "Al to 3 Al; O to 1 Al; N to 1 Al"}, "top": {"eV_against_the_top_on_the_structures_mesh": 0.0, "parting_Al1–O21_Å": 2.62, "bonded": "Al to 3 Al; O to 2 Al; N to 1 Al"}, "after": {"eV_against_the_top_on_the_structures_mesh": -0.28, "parting_Al1–O21_Å": 4.01, "bonded": "Al to 3 Al; O to 2 Al; N to 1 Al"}}, "at_the_top": {"bonds_to_the_slab_Å": {"Al1–Al(s)": [2.54, 2.56, 3.15], "O21–Al(s)": [1.94, 2.09], "N25–Al(s)": [2.31]}, "own_bonds_Å": {"Al1–C2": 2.01, "C2–C5": 1.54, "C5–C7": 1.53, "C5–C11": 1.53, "C15–C19": 1.52, "C19–O21": 1.45, "C19–C22": 1.52, "C22–N25": 1.49, "N25–C26": 1.48, "N25–C30": 1.48}, "bader_charge_e": -0.84, "bader_charges_e": {"Al1": 0.92, "C2": -0.65, "C5": 0.08, "C7": 0.01, "C11": 0.03, "C15": 0.02, "C19": 0.46, "O21": -1.43, "C22": 0.29, "N25": -1.07, "C26": 0.28, "C30": 0.29}, "work_function_eV": {"clean": 4.06, "with_it": 3.34}, "largest_move_of_a_slab_atom_Å": 0.73, "wavenumbers_cm-1": "87i 31 40 54 64 74 85 107 136 139 151 166 180 198 200 219 231 235 263 269 276 321 328 341 374 414 417 455 465 509 555 616 630 794 819 834 897 905 914 927 936 983 988 998 1026 1046 1069 1077 1115 1132 1148 1154 1176 1182 1224 1260 1294 1299 1303 1309 1344 1358 1362 1363 1380 1386 1407 1418 1427 1429 1433 1436 1438 1441 1445 1446 1448 1450 2845 2852 2898 2900 2902 2914 2919 2923 2945 2947 2970 2978 2982 2986 2992 2997 3002 3008 3017 3018 3028", "structure_Å": "Al1 0.00 0.00 1.89; C2 0.36 0.60 3.77; H3 -0.10 1.60 3.90; H4 -0.06 -0.05 4.56; C5 1.89 0.70 3.97; H6 2.33 1.24 3.10; C7 2.54 -0.69 4.03; H8 3.63 -0.62 4.15; H9 2.14 -1.26 4.88; H10 2.34 -1.27 3.11; C11 2.24 1.51 5.22; H12 1.81 2.52 5.17; H13 3.33 1.61 5.35; H14 1.84 1.02 6.13; C15 -3.37 0.92 3.83; H16 -2.35 1.18 4.14; H17 -3.78 1.76 3.25; H18 -3.99 0.79 4.73; C19 -3.38 -0.35 2.99; H20 -4.42 -0.59 2.70; O21 -2.61 -0.20 1.78; C22 -2.74 -1.53 3.70; H23 -1.70 -1.28 3.93; H24 -3.26 -1.77 4.65; N25 -2.73 -2.74 2.82; C26 -4.01 -3.47 2.99; H27 -4.86 -2.84 2.69; H28 -4.13 -3.79 4.04; H29 -4.00 -4.36 2.34; C30 -1.63 -3.63 3.23; H31 -1.66 -4.55 2.62; H32 -1.74 -3.91 4.30; H33 -0.67 -3.13 3.08; Al(s) -0.07 1.65 -0.04; Al(s) 2.46 0.57 0.01; Al(s) 0.46 -1.86 0.20; Al(s) -3.07 0.94 0.27; Al(s) -2.58 -1.97 0.65"}}, "notes": ["Whatever has over nine atoms other than H is in a wider cell than the rest. Each energy is taken against its own cell's clean slab."], "run_times": ["a search for a fragment's poses with the learned potential PET-MAD (143 atoms): 1,055 s on 16 vCPUs (AMD EPYC).", "a search for a step's saddles with the learned potential PET-MAD (143 atoms): 3,018 s on 16 vCPUs (AMD EPYC).", "rev-vdW-DF2 search for a saddle and its ends in our DFT code, with the learned potential PET-MAD choosing the steps, 2 runs (143 atoms): 3,823 to 7,907 s each on 16 vCPUs (Intel Xeon).", "rev-vdW-DF2 relaxation of a slab in our DFT code (110 atoms): 31 s on 16 vCPUs (AMD EPYC).", "rev-vdW-DF2 single point on a slab in our DFT code, with a search for lower electronic states, 3 runs (110 to 143 atoms): 26 to 293 s each on 16 vCPUs (AMD EPYC).", "r²SCAN+rVV10 single point on a slab in our DFT code, with a search for lower electronic states, 2 runs (110 to 143 atoms): 165 to 524 s each on 16 vCPUs (AMD EPYC, Intel Xeon).", "optB88-vdW single point on a slab in our DFT code, with a search for lower electronic states, 2 runs (110 to 143 atoms): 61 to 128 s each on 16 vCPUs (AMD EPYC, Intel Xeon).", "RPBE single point on a slab in our DFT code, with a search for lower electronic states, 2 runs (110 to 143 atoms): 47 to 136 s each on 16 vCPUs (AMD EPYC, Intel Xeon).", "searches for saddles and their ends with a learned potential, and not DFT (143 atoms): 12 s on one shared H100.", "rev-vdW-DF2 force constants of an adsorbate by finite differences in our DFT code, 6 runs (143 atoms): 792 to 3,582 s each on 16 vCPUs (AMD EPYC, Intel Xeon)."]}